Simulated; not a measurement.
{"step": "CH3CH(CH3)OH* → CH3CH(CH2)OH* + H*", "covered_by": "Br*, 6 in the cell, or 5.3 a nm²", "face": "Mo(110)", "about": "Part of a network of reactions for the thermal atomic layer deposition of Mo on itself. The slab was cut from the crystal at rev-vdW-DF2's lattice (a = 3.149 Å), and is 6.7 Å thick, with its lowest 50% of atoms held. In rev-vdW-DF2's tests of this slab with Cl, CO and an adatom, a finer k-mesh than the energies' moved an energy of adsorption by up to 0.03 eV (1.5%), a wider cell (where the site was the same) by 0.02 eV (0.8%), and more held layers by 0.02 eV (0.9%), where the percentages are of those energies' mean size. ", "method": "Plane-wave PAW DFT in our DFT code. rev-vdW-DF2 made the structures and vibrations, from starts that learned potentials proposed, and r²SCAN+rVV10, optB88-vdW and RPBE are single points on those structures. optB88-vdW is close kin to rev-vdW-DF2, so their agreement shows little. RPBE has no dispersion, so it binds large fragments too weakly, to the slab and to each other. A star marks what is adsorbed. Energies are electronic, with no zero-point energy unless they say so. PET-MAD ran with D3 dispersion. The slab is Mo64, with its lowest 32 atoms held, in a cell of 1.12 nm² by 25 Å, with a dipole correction. Its k-mesh is 2×2 shifted for structures and 3×3 for energies, which are extrapolated from a Gaussian smearing of 0.2 eV. Each energy had a search for lower electronic states. rev-vdW-DF2's also tested for a magnet, and the other methods have spin only where it found one. In a bond or a structure the slab's atoms are marked (s) and the layer's (l), and z is from the slab's highest atom under the layer alone. Atoms count as bonded within 1.22 times the sum of their covalent radii plus 0.1 Å, and hollows of different stacking aren't told apart. Wavenumbers are with the slab held still, so by the reduced mass the stretch of a bond to one of its atoms is too low, by up to about half where that atom is much the lighter. The layer is held still too, so the stretch of a heavy atom's bond to one of its light atoms can be several times too low. The layer's copies are spectators, and whatever the equation names is added to them. Every structure has that same count, which stay whole on the slab but are arranged anew, and its energy is taken against the layer alone, as its own search arranged it, which needn't be the lowest way. What is added can squeeze the spectators into the rest of a small cell, which can cost more than on a wide face at this coverage. Only a metal atom that is added, bare or in a complex, may bond to spectators, and not if one of its ligands is their like. Any other bond to one counts as another species, and so as another step. Whether such a layer would form, or last at a process's temperature, isn't tested here. Each reactant and product is at its lowest found, in a cell of its own with the whole layer.", "the_layer_alone_in_rev-vdW-DF2": {"copies_by_their_bonds": {"Br to 3 Mo": 6}}, "search": "The learned potential PET-MAD began 18 scans and 40 guesses with the bonds half made, tried tops in 64 further arrangements of the spectators, and refined the lowest. DFT tried 3 of its lowest paths, and a lower one may exist. Moves between sites, of the spectators too, are taken to be faster than the step.", "known_errors": ["Against 15 barriers of small molecules on Ru, Rh, Ir and NiAl, derived from measurements (three are those of functionals that match molecular beams, one of them RPBE), the mean absolute error was 0.41 eV (46% of the mean size) in rev-vdW-DF2, 0.50 (55%) in r²SCAN+rVV10, 0.35 (39%) in optB88-vdW and 0.16 (18%) in RPBE. On average rev-vdW-DF2 put the 7 from the gas 0.56 eV (77%) too low, the 5 splittings on the surface 0.29 eV (31%) too low and the 3 recombinations 0.28 eV (22%) too high. In rev-vdW-DF2, 29 differences between them of over 0.2 eV (0.87 on average) were 58% off, and 86% had the right sign. So rev-vdW-DF2 missed our pass mark (0.2 eV and 25%, with differences under 50% off and 85% right in sign). RPBE met it. Trends between faces are barely tested. No measured case had a halogen, a precursor or a large ligand, or was on Mo or a silicide.", "That check is of clean faces. Among spectators only two values were checked, water's binding among O on Ru and CO's barrier to burning among O on Rh (with 0.44 of a layer, against the measured 0.5), and the mean absolute error was 0.18 eV (20% of the mean size) in rev-vdW-DF2, 0.33 (37%) in r²SCAN+rVV10, 0.18 (21%) in optB88-vdW and 0.27 (30%) in RPBE. These are too few for a pass.", "A lower arrangement may exist. A fragment that is no step's reactant has seldom had such a start.", "Of 161 random states and tops on covered faces, a search twice as long from another seed found one lower by over 0.1 eV for 29 (18%), by 1.12 eV at most, and only a higher one for 25. It found one for 1 of the 2 that had none.", "In 14 random cases with no spin in the narrower cells, VASP's r²SCAN+rVV10 gave the saddles' heights over their two ends within 0.008 eV of this program's on average (1.0% of their mean size), and 0.04 eV at worst."], "outcome": "The top is a saddle that was converged on DFT's forces, with a negative curvature along its mode. DFT relaxations from its two sides gave the structures before and after it. Those could stop at 0.05 eV/Å, so either may be a shelf and no true minimum.", "top_above_the_reactants_eV": {"covered": {"rev-vdW-DF2": 0.9, "r²SCAN+rVV10": 0.93, "optB88-vdW": 1.01, "RPBE": 1.19, "range": "0.29 eV, 29% of their mean size (0.11 eV without RPBE)"}, "clean": {"rev-vdW-DF2": 0.69, "r²SCAN+rVV10": 0.69, "optB88-vdW": 0.77, "RPBE": 0.97}}, "top_above_the_free_molecule_eV": {"covered": {"rev-vdW-DF2": 0.13, "r²SCAN+rVV10": 0.01, "optB88-vdW": 0.12, "RPBE": 1.47, "range": "1.46 eV, 338% of their mean size (0.12 eV without RPBE)", "signs": "too near zero to tell"}, "clean": {"rev-vdW-DF2": -0.34, "r²SCAN+rVV10": -0.5, "optB88-vdW": -0.31, "RPBE": 0.84}}, "rise_of_the_top_from_the_clean_face_eV": {"rev-vdW-DF2": 0.46, "r²SCAN+rVV10": 0.51, "optB88-vdW": 0.44, "RPBE": 0.63, "range": "0.19 eV, 37% of their mean size (0.07 eV without RPBE)", "signs": "agree"}, "rates": {"about": "By transition-state theory, at kT/h over the highest in free energy of the top and the two sides, with no tunnelling, diffusion or count of equivalent paths. Where two fragments meet, a constant is per site, and is to be multiplied by both coverages. The adsorbate's atoms vibrate harmonically on a rigid slab, with imaginary modes and those under 50 cm⁻¹ raised to that, which understates the entropy of what is loosely bound. They leave out the layer's own vibrations and the entropy of its arrangements. The products apart have no energy here, so no rise to them is counted.", "°C": [200, 300, 400], "forward": {"rev-vdW-DF2_zero_point_change_to_the_top_eV": -0.18, "rev-vdW-DF2_prefactor_over_the_top_at_300_°C_per_s": "2.4e+12", "log10_rate_constant_per_s": {"rev-vdW-DF2": [4.7, 6.1, 7.0], "r²SCAN+rVV10": [4.3, 5.8, 6.8], "optB88-vdW": [3.4, 5.0, 6.2], "RPBE": [1.5, 3.5, 4.8], "range": [3.2, 2.6, 2.2], "range_without_RPBE": [1.3, 1.1, 0.8]}}, "from_the_gas": {"about": "Of an ideal gas that is trapped at every collision, and then either leaves or takes this step, on 15 sites a nm². It assumes a free way to where the path begins, which may be a ready hole in the layer, so the real chance may be orders of magnitude lower.", "collisions_per_site_and_s_at_10_Pa": [10000.0, 9500.0, 8700.0], "log10_chance_per_collision_if_the_way_in_is_free": {"rev-vdW-DF2": [-5.3, -5.2, -5.0], "r²SCAN+rVV10": [-4.1, -4.2, -4.2], "optB88-vdW": [-5.3, -5.1, -5.0], "RPBE": [-19.7, -17.0, -15.1], "range": [15.6, 12.8, 10.9], "range_without_RPBE": [1.2, 1.0, 0.8]}}}, "in_rev-vdW-DF2": {"apart": {"CH3CH(CH3)OH*": "O to 1 Mo", "H*": "H to 3 Mo"}, "along_the_path": {"before": {"eV_against_the_top_on_the_structures_mesh": -0.6, "parting_C1–H4_Å": 1.11, "bonded": "O to 1 Mo"}, "top": {"eV_against_the_top_on_the_structures_mesh": 0.0, "parting_C1–H4_Å": 1.5, "bonded": "C to 1 Mo; H to 2 Mo; O to 1 Mo"}, "after": {"eV_against_the_top_on_the_structures_mesh": -0.75, "parting_C1–H4_Å": 2.74, "bonded": "C to 2 Mo; H to 3 Mo; O to 1 Mo"}}, "at_the_top": {"bonds_to_the_slab_Å": {"C1–Mo(s)": [2.4], "H4–Mo(s)": [1.83, 2.15], "O11–Mo(s)": [2.26]}, "own_bonds_Å": {"C1–C5": 1.52, "C5–C7": 1.52, "C5–O11": 1.47}, "bader_charge_e": -0.36, "bader_charges_e": {"C1": -0.24, "C5": 0.43, "C7": 0.02, "O11": -1.09}, "work_function_eV": {"the_layer_alone": 4.43, "with_it": 3.94}, "wavenumbers_cm-1": "1057i 68 94 155 168 198 228 246 386 444 471 556 618 720 801 892 944 1009 1060 1100 1129 1250 1308 1337 1356 1375 1437 1439 1644 2896 2935 2953 2977 3009 3022 3413", "to_the_nearest_spectators_Å": ["H12–Br(l) 2.34", "H6–Br(l) 2.76", "H4–Br(l) 3.07"], "structure_Å": "C1 0.00 0.00 2.38; H2 -0.82 0.47 2.95; H3 -0.17 -1.09 2.42; H4 -0.09 1.07 1.33; C5 1.34 0.36 2.99; H6 1.53 1.45 2.87; C7 1.50 -0.04 4.44; H8 0.74 0.47 5.05; H9 1.35 -1.12 4.57; H10 2.49 0.24 4.82; O11 2.44 -0.24 2.22; H12 2.47 -1.20 2.44; Mo(s) -0.17 -0.19 0.00; Mo(s) -1.04 2.33 -0.13; Mo(s) 2.54 -0.19 -0.04; Br(l) 1.94 -3.45 2.12; Br(l) 1.77 4.08 2.09; Br(l) -2.20 3.17 2.07"}}, "notes": ["In RPBE the reactant lies above the free molecule at this structure, so barriers and rates from that state mean little there."], "doubts": ["The barrier to getting through the layer from the gas has no estimate here, and may be what limits this step."], "run_times": ["a search for a fragment's layers with the learned potential PET-MAD (78 atoms): 1,186 s on 16 vCPUs (AMD EPYC).", "anneals by molecular dynamics, and relaxations with a learned potential, and not DFT (70 atoms): 137 s on one shared H100.", "relaxations with a learned potential, and not DFT (70 atoms): 1 s on one shared H100.", "rev-vdW-DF2 relaxation of a slab in our DFT code, 4 runs (70 atoms): 35 to 64 s each on 16 vCPUs (AMD EPYC).", "rev-vdW-DF2 single point on a slab in our DFT code, with a search for lower electronic states, 4 runs (70 to 82 atoms): 18 to 658 s each on 16 vCPUs (AMD EPYC, Intel Xeon).", "a search for a fragment's poses with the learned potential PET-MAD (76 atoms): 435 s on 16 vCPUs (AMD EPYC).", "a search for a step's saddles with the learned potential PET-MAD, 2 runs (76 to 82 atoms): 461 to 1,134 s each on 16 vCPUs (AMD EPYC, Intel Xeon).", "a search for a fragment's poses among spectators with the learned potential PET-MAD (82 atoms): 543 s on 16 vCPUs (AMD EPYC).", "rev-vdW-DF2 search for a saddle and its ends in our DFT code, with the learned potential PET-MAD choosing the steps (82 atoms): 1,090 s on 16 vCPUs (Intel Xeon).", "r²SCAN+rVV10 single point on a slab in our DFT code, with a search for lower electronic states, 2 runs (70 to 82 atoms): 139 to 149 s each on 16 vCPUs (AMD EPYC).", "optB88-vdW single point on a slab in our DFT code, with a search for lower electronic states, 2 runs (70 to 82 atoms): 65 to 89 s each on 16 vCPUs (Intel Xeon).", "RPBE single point on a slab in our DFT code, with a search for lower electronic states, 2 runs (70 to 82 atoms): 48 to 112 s each on 16 vCPUs (Intel Xeon).", "rev-vdW-DF2 force constants of an adsorbate by finite differences in our DFT code, 2 runs (82 atoms): 597 to 615 s each on 16 vCPUs (AMD EPYC)."]}